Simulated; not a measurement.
{"formula": "MgAg14Sb", "space_group": "Amm2", "property": "electric field gradients and quadrupole couplings", "method": {"name": "r²SCAN", "program": "dft", "known_error": "In our tests on 74 crystals, 83 quadrupole couplings of various elements lay typically 10% from the measured ones, and within 25% four times in five, though small ones can be far off."}, "notes": ["The gradients are for atoms at rest. Vzz is the tensor's principal value of largest size. A coupling is the size of eQVzz/h, for the isotope's tabulated quadrupole moment Q (Stone, IAEA, INDC(NDS)-0833, 2021). A site's number counts its element's sites in the structure's order.", "Spin–orbit coupling is left out, which can move the gradients at and beside Sb. In our tests it moved some heavy elements' by next to nothing, and Bi's in Bi₂Se₃ by over half."], "caution": "Some of these results are doubtful; see the notes after them.", "structure": {"cell": {"a": 9.571, "b": 5.878, "c": 10.169}, "sites": [["Mg", "2a", 0, 0, 0], ["Ag", "2b", 0.5, 0, 0.1663], ["Ag", "2b", 0.5, 0, 0.6659], ["Ag", "4c", 0.2523, 0, 0.8325], ["Ag", "4c", 0.255, 0, 0.33], ["Ag", "4d", 0, 0.2502, 0.2507], ["Ag", "4e", 0.5, 0.2501, 0.4152], ["Ag", "8f", 0.256, 0.2457, 0.0833], ["Sb", "2a", 0, 0, 0.5019]], "relaxed_in": "r²SCAN", "starting_structure": "a calculated one from the Alexandria database"}, "values": {"sites": {"Mg": {"Vzz_1e21_V_per_m2": -0.49, "asymmetry": 0.33, "isotope": "25Mg", "quadrupole_coupling_size_MHz": 2.34, "highest_NQR_line_MHz": 0.687}, "Ag1": {"Vzz_1e21_V_per_m2": -1.34, "asymmetry": 0.01}, "Ag2": {"Vzz_1e21_V_per_m2": null}, "Ag3": {"Vzz_1e21_V_per_m2": 0.96, "asymmetry": 0.83}, "Ag4": {"Vzz_1e21_V_per_m2": -1.35, "asymmetry": 0.14}, "Ag5": {"Vzz_1e21_V_per_m2": 2.29, "asymmetry": 0.36}, "Ag6": {"Vzz_1e21_V_per_m2": 0.58, "asymmetry": 0.34}, "Ag7": {"Vzz_1e21_V_per_m2": 1.53, "asymmetry": 0.98}, "Sb": {"Vzz_1e21_V_per_m2": -10.5, "asymmetry": 0.32, "Vzz_axis": "along b (towards a neighbouring Mg)", "isotope": "121Sb", "quadrupole_coupling_size_MHz": 138, "highest_NQR_line_MHz": 40.7}}}, "ground_state": {"method": "r²SCAN", "program": "dft", "energy_above_hull_meV_per_atom": 46, "magnetic_order": "none"}, "notes_on_the_results": {"notes": ["In 10²¹ V/m², Vzz comes out as +0.42 (asymmetry 0.56) at Ag2. That isn't given as a value, since it changes much with the k-points.", "By Löwdin's projections, Sb's p orbital along the axis of Vzz holds 1.44 electrons, and the two across it 1.31 each on average. These counts move charge from anions to cations, so they compare only between sites with like neighbours, and to about 0.03 electron. In our tests an imbalance of under 0.2 electron followed the gradient poorly.", "At Mg, Ag1, Ag3, Ag4, Ag5, Ag6 and Ag7, a coarser mesh of k-points may change the gradient by up to a quarter, or by 0.04 × 10²¹ V/m² where it is small.", "Where the asymmetry is near 1, Vzz's sign and axis say little."]}, "run_times": {"this_property": ["r²SCAN single point with electric field gradients, 2 runs (16 atoms): 37 s (336 k-points) and 53 s (640 k-points) on 16 vCPUs (Intel Xeon).", "r²SCAN single point (16 atoms, 864 k-points): 77 s on 16 vCPUs (AMD EPYC).", "Together these used 45 vCPU-minutes."]}}